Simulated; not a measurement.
{"formula": "Mo2FePt", "space_group": "Pmmm", "property": "altermagnetism and spin splitting", "method": {"name": "r²SCAN", "program": "dft", "known_error": "Its classing of a given order agreed with a second analysis for all 137 antiferromagnets in our tests, so it is as sure as the calculated order and structure."}, "notes": ["The values leave out spin–orbit coupling.", "The remaining notes are on the crystal's structure and ground state.", "r²SCAN puts the magnetic metals Cr, Fe and Co too low in energy beside many of their compounds, so one that has been made can seem unstable, most of all where that element is among its competing phases.", "r²SCAN can give a metal moments that are too large, or that the real one lacks, and can choose the wrong order."], "structure": {"cell": {"a": 2.699, "b": 3.942, "c": 5.426}, "sites": [["Mo", "2q", 0, 0, 0.232], ["Fe", "1f", 0.5, 0.5, 0], ["Pt", "1h", 0.5, 0.5, 0.5]], "relaxed_in": "r²SCAN", "starting_structure": "a calculated one from the Alexandria database"}, "values": {"is_altermagnet": false, "largest_spin_moment_within_a_sphere_μB": 2.5}, "ground_state": {"method": "r²SCAN", "program": "dft", "energy_above_hull_meV_per_atom": 140, "magnetic_order": "antiferromagnetic"}, "notes_on_the_results": {"notes": ["In the calculated order, spins are parallel out to 2.70 Å, and opposed in all of the Fe–Fe pairs at 3.94 Å and in all at 4.78 Å. The real crystal's pattern can be another.", "It isn't an altermagnet, since a translation takes one spin's atoms to the other's, which makes the two spins' bands the same at every k-point. None of the orders that were searched is one."]}}